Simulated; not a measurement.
{"material": "Tm on InAlAs₂(110)", "family": "semiconductors under one contact", "design": {"semiconductor": "InAlAs2", "face": "(110)", "contact": "Tm"}, "name": "Tm on InAlAs₂(110)", "semiconductor": "InAlAs2", "semiconductor_face": "(110)", "contact": "Tm", "contact_structure": "hcp", "contact_space_group": "P6_3/mmc", "spin": "none, so any magnetic order is left out", "terminating_element": null, "segregated_element": null, "method": "Periodic cells of alternating semiconductor and contact, each with two interfaces and its own orientation of the contact, which takes the strain. The learned potential PET-MAD chose each cell's endings and arrangement. Our DFT code then relaxed all but the semiconductor's middle in r²SCAN (PAW, 480 eV). A barrier joins r²SCAN's Fermi level to the bulk's HSE06 band edges through the electrostatic potential in that middle, with spin–orbit coupling in the valence edge. It and the interface energy are means of the cell's two interfaces. The interface energy is against the bulk semiconductor and the strained contact, whose strain energy is the learned potential's, at the chemical potentials given, which are in the middle of any range that is left free, and against the pure element for any added atoms. That with no reservoir has each cell at the potentials that favour it least, of those that the two crystals allow with the difference between the two mixed elements held as given. A relaxation has settled once its forces are under 0.12 eV/Å and the next step promises under 0.03 eV, or once they are under 0.35 eV/Å and two steps have gained under 0.03 eV.", "check_against_measurements": {"summary": "The calculated electron barriers were compared with 84 published values, for cleanly laid metals and a few silicides on 16 semiconductors, and their difference between two semiconductors under one contact was 0.42 eV off (root mean square), or 0.38 eV without two partly finished cases. Diamond, SiC, GaN and ZnO were then set aside, as their barriers had been 0.6 to 1.2 eV off in separate checks of changing the contact, and on the other eleven it was 0.30 eV off, against 0.58 eV for predicting none, with barriers that were 0.16 eV too low on average, and nearly 0.4 eV on ZnS, ZnTe and CdTe. The difference between two contacts on one III–V crystal was worse than predicting none, and so was that between two nitrides or other such compounds on Si or Ge. On Ge, counting a later comparison, six of the seven contacts that were calculated under 0.35 eV measure 0.49 to 0.60. The ordered alloys, InAs, GaSb, AlSb, AlP, BP, BAs, BeTe, CdSe, the polar faces of CdS, compound contacts on any of these but Si and Ge, hole barriers, interface energies and the effect of changing the face are unchecked.", "properties": {"electron barrier": {"bar": "missed, with an error in a change of 0.42 eV, against a bar of 0.40 and 1.50 for predicting no change, once two partly finished cases are counted", "least_change_taken_as_resolved": "0.45 eV"}}, "failed": {"a barrier's change between two contacts on one III–V crystal": "an error in a change of 0.22 eV, against a bar of 0.40 and 0.17 for predicting no change", "a barrier's change between two nitrides or other such compounds on Si or Ge": "an error in a change of 0.36 eV, against a bar of 0.40 and 0.26 for predicting no change"}}, "known_limit": "Where our DFT code holds a lanthanide's 4f shell in the core, it uses pslibrary's PAW files with an added f projector. That projector was set by agreement with VASP, so a repeat in VASP isn't wholly independent.", "notes": ["arsenic's chemical potential is against its layers as r²SCAN relaxed them, which lie much further apart than in grey arsenic", "the 4f electrons of Tm are held in the core, as for a trivalent atom", "every interface is clean and at 0 K; the search lets the outer 3 to 4 Å of each crystal mix, which for a reactive metal can take up most or all of the contact, as that may be only 11 Å thick", "the search is short and can miss the lowest arrangement, and the barriers have no image lowering or band bending", "the k-mesh is shifted to leave out the zone's centre, so states at a band's very edge aren't sampled; a negative barrier means that the Fermi level lies in the band, and its size is rough", "VASP supplied the band edges' small steps from the k-mesh to the true extrema, and the spin–orbit shift", "the learned potential was given Y in place of Tm", "the two mixed elements' chemical potentials differ as the energies of formation of InAs and AlAs do, or as nearly as the contact allows", "InAlAs₂ is an ordered crystal, which stands for the alloy with equal parts"], "caution": "Some of these results are doubtful; see the notes after them.", "electron_barrier_eV": 0.29, "hole_barrier_eV": 1.07, "hse06_band_gap_eV": 1.36, "interface_energy_J_per_m2": -2.91, "interface_energy_with_no_reservoir_J_per_m2": -2.69, "values_are": "means over the cells", "cells_without_a_result": 0, "barrier_standard_error_eV": 0.16, "barrier_standard_error_is": "from the difference between a cell's two interfaces", "chemical_potentials_against_the_elements_eV": {"In": -0.37, "Al": -0.85, "As": -0.37, "Tm": 0.0}, "cells": [{"contact_face": "(0001)", "contact_strains_percent": [-4.3, -6.6], "area_angstrom2": 98.1, "formula": "Al21As50In21Tm59", "electron_barrier_eV": 0.31, "hole_barrier_eV": 1.05, "interface_energy_J_per_m2": -2.79, "rough_electron_barriers_at_the_semiconductors_upper_and_lower_faces_from_the_field_in_its_middle_eV": [0.56, 0.06], "depth_of_the_deepest_atom_whose_bonding_differs_from_the_bulks_angstrom": 4.2, "k_mesh": [4, 2, 1], "largest_force_eV_per_angstrom": 0.044, "relaxation_settled": true, "thickest_mixed_layer_angstrom": 5.9, "contact_atoms": 59, "contact_atoms_over_3.6_angstrom_from_the_semiconductors": 17, "structure_from_the_learned_potential": {"lattice_angstrom": [[0.0, 5.901, 0.0], [-16.622, 0.0, 0.0], [-6.913, -1.076, 40.933]], "species": ["As", "Tm", "Tm", "Tm", "Tm", "Tm", "Tm", "Tm", "Tm", "Tm", "As", "As", "Tm", "As", "As", "As", "Tm", "Tm", "Tm", "Tm", "Tm", "Al", "Tm", "Tm", "Tm", "In", "Tm", "As", "As", "In", "As", "In", "In", "Al", "As", "As", "Al", "As", "Al", "Al", "As", "As", "As", "As", "As", "In", "In", "In", "In", "Al", "As", "Al", "As", "Al", "As", "Al", "As", "As", "As", "As", "As", "In", "In", "In", "In", "Al", "As", "Al", "As", "Al", "As", "Al", "As", "As", "As", "As", "As", "In", "In", "In", "In", "Al", "As", "Al", "As", "Al", "As", "Al", "As", "As", "As", "As", "As", "In", "In", "In", "In", "Al", "Al", "Al", "Tm", "As", "As", "Tm", "Al", "As", "As", "As", "Tm", "Tm", "Tm", "Tm", "Tm", "Tm", "Tm", "Tm", "As", "In", "As", "As", "As", "Tm", "Tm", "Tm", "Tm", "Tm", "Tm", "Tm", "Tm", "Tm", "Tm", "Tm", "Tm", "Tm", "Tm", "Tm", "Tm", "Tm", "Tm", "Tm", "Tm", "Tm", "Tm", "Tm", "Tm", "Tm", "Tm", "Tm", "Tm", "Tm", "Tm"], "cartesian_positions_angstrom": [[-7.392, 4.461, -15.996], [-10.365, 4.771, -15.822], [-2.529, 1.483, -15.442], [-13.952, 4.558, -15.663], [-12.176, 1.699, -15.606], [-5.952, 1.341, -15.402], [-15.577, 1.622, -15.453], [-0.809, 4.561, -15.402], [-4.392, 4.372, -15.288], [-8.871, 2.021, -15.117], [-2.439, 3.292, -13.365], [-10.611, 0.278, -13.297], [-7.848, 4.969, -13.174], [-13.672, 3.055, -13.097], [-5.148, 5.824, -12.912], [-16.419, 6.116, -12.927], [-10.9, 3.214, -12.678], [-13.509, 6.082, -12.595], [-16.415, 3.181, -12.317], [-2.512, 5.7, -11.911], [-4.911, 2.825, -12.152], [-8.091, 2.066, -11.814], [-10.387, 6.044, -10.374], [-6.041, 6.028, -10.197], [-16.059, 0.721, -9.994], [-2.431, 2.199, -9.964], [-13.431, 3.01, -9.968], [-13.19, 5.88, -9.838], [-3.858, 4.451, -9.458], [-10.18, 3.024, -9.699], [-8.266, 4.709, -9.073], [-6.321, 3.004, -9.416], [-16.592, 3.816, -9.307], [-3.966, 5.807, -7.3], [-10.41, 1.441, -7.424], [-14.616, 1.577, -7.433], [-12.593, 6.054, -7.279], [-1.972, 1.365, -7.379], [-16.607, 5.785, -7.217], [-8.306, 6.052, -7.089], [-6.109, 1.322, -7.337], [-12.467, 4.554, -5.194], [-8.311, 4.554, -5.194], [-4.156, 4.554, -5.194], [0.0, 4.554, -5.194], [-14.545, 2.951, -5.194], [-10.389, 2.951, -5.194], [-6.233, 2.951, -5.194], [-2.078, 2.951, -5.194], [-12.467, 0.0, -3.117], [-14.545, 1.348, -3.117], [-8.311, 0.0, -3.117], [-10.389, 1.348, -3.117], [-4.156, 0.0, -3.117], [-6.233, 1.348, -3.117], [0.0, 0.0, -3.117], [-2.078, 1.348, -3.117], [-12.467, 4.554, -1.039], [-8.311, 4.554, -1.039], [-4.156, 4.554, -1.039], [0.0, 4.554, -1.039], [-14.545, 2.951, -1.039], [-10.389, 2.951, -1.039], [-6.233, 2.951, -1.039], [-2.078, 2.951, -1.039], [-12.467, 0.0, 1.039], [-14.545, 1.348, 1.039], [-8.311, 0.0, 1.039], [-10.389, 1.348, 1.039], [-4.156, 0.0, 1.039], [-6.233, 1.348, 1.039], [0.0, 0.0, 1.039], [-2.078, 1.348, 1.039], [-12.467, 4.554, 3.117], [-8.311, 4.554, 3.117], [-4.156, 4.554, 3.117], [0.0, 4.554, 3.117], [-14.545, 2.951, 3.117], [-10.389, 2.951, 3.117], [-6.233, 2.951, 3.117], [-2.078, 2.951, 3.117], [-12.467, 0.0, 5.194], [-14.545, 1.348, 5.194], [-8.311, 0.0, 5.194], [-10.389, 1.348, 5.194], [-4.156, 0.0, 5.194], [-6.233, 1.348, 5.194], [0.0, 0.0, 5.194], [-2.078, 1.348, 5.194], [-16.411, 4.52, 7.234], [-4.123, 4.593, 7.243], [-8.47, 4.536, 7.276], [-12.589, 4.644, 7.385], [-2.003, 2.94, 7.171], [-6.286, 3.025, 7.268], [-14.392, 2.602, 7.554], [-10.321, 2.454, 7.714], [-14.561, 5.708, 8.817], [-8.162, 6.175, 9.078], [-4.245, 6.128, 9.158], [-11.265, 5.748, 9.674], [-2.075, 1.628, 9.491], [-6.203, 1.699, 9.555], [-1.271, 4.721, 9.652], [-13.738, 1.79, 10.406], [-11.766, 3.263, 11.055], [-8.594, 5.099, 11.314], [-3.894, 4.921, 11.297], [-16.575, 1.717, 11.507], [-14.435, 4.729, 11.76], [-8.65, 2.108, 11.739], [-4.008, 2.044, 11.711], [-6.231, 5.03, 12.929], [-1.697, 4.743, 13.135], [-10.582, 4.854, 13.332], [-13.03, 1.92, 13.399], [-6.233, 2.089, 13.581], [-1.899, 1.786, 13.957], [-15.968, 3.137, 14.044], [-10.193, 1.948, 14.195], [-13.216, 4.912, 14.393], [-15.844, 6.216, 15.108], [-4.343, 3.231, 15.663], [-7.899, 3.264, 15.692], [-6.045, 0.422, 16.21], [-11.216, 3.366, 16.485], [-9.333, 0.339, 16.488], [-14.438, 3.282, 16.598], [-12.683, 0.407, 16.752], [-1.023, 3.352, 16.526], [-2.682, 6.163, 16.477], [-9.357, 4.332, 19.43], [-7.684, 1.423, 19.295], [-12.689, 4.266, 19.618], [-10.99, 1.357, 19.573], [-16.031, 4.36, 19.421], [-14.344, 1.346, 19.56], [-2.798, 4.332, 19.349], [-0.995, 1.367, 19.276], [-6.079, 4.368, 19.07], [-4.371, 1.441, 19.19], [-9.381, 2.426, 22.537], [-7.681, 5.424, 22.434], [-12.745, 2.297, 22.57], [-11.026, 5.323, 22.553], [-15.999, 2.303, 22.367], [-14.463, 5.215, 22.554], [-2.71, 2.465, 22.294], [-1.136, 5.392, 22.22], [-6.044, 2.496, 22.352], [-4.404, 5.45, 22.313]]}, "structure_relaxed_in_r2scan": {"lattice_angstrom": [[0.0, 5.901, 0.0], [-16.622, 0.0, 0.0], [-6.919, -1.01, 40.223]], "species": ["As", "Tm", "Tm", "Tm", "Tm", "Tm", "Tm", "Tm", "Tm", "Tm", "As", "As", "Tm", "As", "As", "As", "Tm", "Tm", "Tm", "Tm", "Tm", "Al", "Tm", "Tm", "Tm", "In", "Tm", "As", "As", "In", "As", "In", "In", "Al", "As", "As", "Al", "As", "Al", "Al", "As", "As", "As", "As", "As", "In", "In", "In", "In", "Al", "As", "Al", "As", "Al", "As", "Al", "As", "As", "As", "As", "As", "In", "In", "In", "In", "Al", "As", "Al", "As", "Al", "As", "Al", "As", "As", "As", "As", "As", "In", "In", "In", "In", "Al", "As", "Al", "As", "Al", "As", "Al", "As", "As", "As", "As", "As", "In", "In", "In", "In", "Al", "Al", "Al", "Tm", "As", "As", "Tm", "Al", "As", "As", "As", "Tm", "Tm", "Tm", "Tm", "Tm", "Tm", "Tm", "Tm", "As", "In", "As", "As", "As", "Tm", "Tm", "Tm", "Tm", "Tm", "Tm", "Tm", "Tm", "Tm", "Tm", "Tm", "Tm", "Tm", "Tm", "Tm", "Tm", "Tm", "Tm", "Tm", "Tm", "Tm", "Tm", "Tm", "Tm", "Tm", "Tm", "Tm", "Tm", "Tm", "Tm"], "cartesian_positions_angstrom": [[-7.378, 4.246, -15.862], [-10.325, 4.785, -15.68], [-2.616, 1.538, -15.313], [-14.019, 4.582, -15.393], [-12.216, 1.718, -15.432], [-5.985, 1.402, -15.196], [-15.638, 1.636, -15.323], [-0.853, 4.603, -15.287], [-4.344, 4.394, -15.176], [-8.997, 2.01, -14.972], [-2.385, 3.326, -13.247], [-10.634, 0.316, -13.217], [-7.824, 4.916, -13.128], [-13.628, 3.057, -12.922], [-5.116, 5.793, -12.839], [-16.322, 6.086, -12.906], [-10.875, 3.292, -12.606], [-13.465, 6.124, -12.474], [-16.362, 3.179, -12.274], [-2.461, 5.719, -11.866], [-4.852, 2.825, -12.111], [-8.068, 2.022, -11.892], [-10.259, 6.064, -10.387], [-6.112, 6.012, -10.224], [-15.964, 0.678, -10.012], [-2.463, 2.165, -9.872], [-13.437, 2.997, -9.923], [-13.08, 5.822, -9.806], [-3.844, 4.508, -9.479], [-10.223, 3.022, -9.679], [-8.237, 4.635, -9.061], [-6.241, 2.973, -9.433], [-16.67, 3.864, -9.431], [-3.989, 5.792, -7.31], [-10.386, 1.44, -7.4], [-14.586, 1.594, -7.44], [-12.553, 6.086, -7.272], [-2.012, 1.335, -7.31], [-16.605, 5.79, -7.241], [-8.292, 6.026, -7.121], [-6.112, 1.312, -7.32], [-12.467, 4.554, -5.194], [-8.311, 4.554, -5.194], [-4.156, 4.554, -5.194], [0.0, 4.554, -5.194], [-14.545, 2.951, -5.194], [-10.389, 2.951, -5.194], [-6.233, 2.951, -5.194], [-2.078, 2.951, -5.194], [-12.467, 0.0, -3.117], [-14.545, 1.348, -3.117], [-8.311, 0.0, -3.117], [-10.389, 1.348, -3.117], [-4.156, 0.0, -3.117], [-6.233, 1.348, -3.117], [0.0, 0.0, -3.117], [-2.078, 1.348, -3.117], [-12.467, 4.554, -1.039], [-8.311, 4.554, -1.039], [-4.156, 4.554, -1.039], [0.0, 4.554, -1.039], [-14.545, 2.951, -1.039], [-10.389, 2.951, -1.039], [-6.233, 2.951, -1.039], [-2.078, 2.951, -1.039], [-12.467, 0.0, 1.039], [-14.545, 1.348, 1.039], [-8.311, 0.0, 1.039], [-10.389, 1.348, 1.039], [-4.156, 0.0, 1.039], [-6.233, 1.348, 1.039], [0.0, 0.0, 1.039], [-2.078, 1.348, 1.039], [-12.467, 4.554, 3.117], [-8.311, 4.554, 3.117], [-4.156, 4.554, 3.117], [0.0, 4.554, 3.117], [-14.545, 2.951, 3.117], [-10.389, 2.951, 3.117], [-6.233, 2.951, 3.117], [-2.078, 2.951, 3.117], [-12.467, 0.0, 5.194], [-14.545, 1.348, 5.194], [-8.311, 0.0, 5.194], [-10.389, 1.348, 5.194], [-4.156, 0.0, 5.194], [-6.233, 1.348, 5.194], [0.0, 0.0, 5.194], [-2.078, 1.348, 5.194], [-16.433, 4.509, 7.234], [-4.131, 4.564, 7.241], [-8.52, 4.501, 7.283], [-12.626, 4.774, 7.44], [-2.016, 2.921, 7.2], [-6.33, 3.021, 7.301], [-14.312, 2.602, 7.602], [-10.546, 2.421, 7.805], [-14.604, 5.682, 8.764], [-8.185, 6.094, 9.149], [-4.215, 6.066, 9.166], [-11.23, 5.806, 9.741], [-2.028, 1.6, 9.51], [-6.18, 1.619, 9.55], [-1.241, 4.697, 9.682], [-13.72, 1.751, 10.386], [-11.884, 3.374, 11.034], [-8.526, 4.994, 11.426], [-3.86, 4.893, 11.328], [-16.556, 1.698, 11.493], [-14.462, 4.729, 11.707], [-8.465, 2.013, 11.723], [-4.008, 2.022, 11.613], [-6.156, 4.992, 12.992], [-1.593, 4.752, 13.124], [-10.597, 4.763, 13.266], [-13.112, 1.912, 13.327], [-6.163, 2.062, 13.526], [-1.897, 1.793, 13.835], [-15.945, 3.094, 13.962], [-10.218, 1.848, 14.049], [-13.232, 4.89, 14.272], [-15.788, 6.25, 15.228], [-4.318, 3.203, 15.673], [-7.843, 3.226, 15.654], [-6.014, 0.33, 16.139], [-11.163, 3.315, 16.315], [-9.285, 0.276, 16.314], [-14.358, 3.274, 16.437], [-12.532, 0.404, 16.513], [-0.998, 3.376, 16.387], [-2.672, 6.166, 16.33], [-9.358, 4.374, 19.155], [-7.666, 1.489, 19.032], [-12.699, 4.299, 19.323], [-10.968, 1.403, 19.23], [-16.043, 4.368, 19.19], [-14.345, 1.329, 19.198], [-2.806, 4.338, 19.057], [-1.016, 1.404, 19.044], [-6.063, 4.441, 18.942], [-4.373, 1.471, 18.962], [-9.32, 2.447, 22.045], [-7.64, 5.443, 22.029], [-12.674, 2.295, 22.074], [-10.994, 5.368, 22.1], [-15.975, 2.276, 21.938], [-14.424, 5.216, 22.158], [-2.707, 2.53, 21.908], [-1.134, 5.468, 21.841], [-6.002, 2.496, 21.993], [-4.383, 5.439, 21.984]]}}, {"contact_face": "(10-11)", "contact_strains_percent": [-6.5, -6.6], "area_angstrom2": 98.1, "formula": "Al23As53In24Tm45", "electron_barrier_eV": 0.27, "hole_barrier_eV": 1.09, "interface_energy_J_per_m2": -3.02, "rough_electron_barriers_at_the_semiconductors_upper_and_lower_faces_from_the_field_in_its_middle_eV": [0.06, 0.48], "depth_of_the_deepest_atom_whose_bonding_differs_from_the_bulks_angstrom": 4.3, "k_mesh": [4, 4, 1], "largest_force_eV_per_angstrom": 0.1, "relaxation_settled": true, "thickest_mixed_layer_angstrom": 8.3, "contact_atoms": 45, "contact_atoms_over_3.6_angstrom_from_the_semiconductors": 2, "structure_from_the_learned_potential": {"lattice_angstrom": [[8.311, 5.901, 0.0], [-8.311, 5.901, 0.0], [-3.007, 0.73, 39.248]], "species": ["As", "As", "As", "Tm", "Tm", "Tm", "Tm", "Tm", "Tm", "As", "As", "As", "As", "Tm", "Tm", "Tm", "Tm", "Tm", "Tm", "Tm", "As", "Tm", "In", "In", "Al", "As", "In", "Al", "In", "Tm", "Al", "Al", "Al", "As", "As", "Al", "As", "As", "As", "As", "As", "As", "In", "In", "In", "In", "Al", "As", "Al", "As", "Al", "As", "Al", "As", "As", "As", "As", "As", "In", "In", "In", "In", "Al", "As", "Al", "As", "Al", "As", "Al", "As", "As", "As", "As", "As", "In", "In", "In", "In", "Al", "As", "Al", "As", "Al", "As", "Al", "As", "As", "As", "As", "As", "In", "In", "In", "In", "Al", "Al", "Al", "Al", "As", "As", "As", "As", "Tm", "As", "As", "In", "Tm", "Tm", "In", "In", "Tm", "In", "As", "Tm", "Tm", "Tm", "Al", "Tm", "Tm", "As", "As", "Tm", "As", "Tm", "Tm", "Tm", "Tm", "Tm", "Tm", "Tm", "Tm", "Tm", "As", "As", "Tm", "Tm", "Tm", "Tm", "Tm", "Tm", "Tm", "Tm", "Tm", "Tm", "Tm"], "cartesian_positions_angstrom": [[2.569, 7.493, -16.432], [-4.029, 6.122, -16.755], [0.82, 4.112, -15.169], [-3.148, 1.834, -15.28], [3.74, 4.812, -15.205], [2.583, 1.683, -14.838], [-5.866, 4.172, -15.381], [-1.837, 5.106, -15.177], [-0.895, 11.186, -14.53], [-2.98, 3.651, -13.073], [-1.041, 7.419, -13.47], [-6.897, 5.766, -12.932], [2.588, 3.425, -12.521], [1.353, 6.015, -12.935], [-3.048, 9.029, -12.379], [-0.195, 2.655, -12.779], [5.215, 6.673, -12.182], [2.909, 9.598, -11.732], [-2.022, 5.74, -11.17], [-0.402, 10.638, -10.859], [2.949, 6.894, -10.746], [-5.912, 7.25, -10.459], [-1.027, 1.748, -9.856], [0.485, 4.458, -9.872], [5.405, 5.276, -9.463], [-4.318, 5.072, -9.559], [0.578, 7.872, -9.815], [-2.564, 8.485, -9.474], [3.08, 3.764, -8.801], [4.259, 8.359, -8.728], [-0.006, 11.585, -7.585], [-0.05, 5.786, -7.387], [4.009, 5.796, -7.191], [-2.096, 7.281, -7.334], [-6.253, 7.325, -7.394], [-4.206, 6.003, -7.214], [6.288, 7.188, -7.208], [1.997, 7.311, -7.314], [-4.156, 4.554, -5.194], [0.0, 10.455, -5.194], [0.0, 4.554, -5.194], [4.156, 4.554, -5.194], [2.078, 8.852, -5.194], [-2.078, 8.852, -5.194], [-2.078, 2.951, -5.194], [2.078, 2.951, -5.194], [-4.156, 5.901, -3.117], [2.078, 7.249, -3.117], [8.311, 5.901, -3.117], [-2.078, 7.249, -3.117], [0.0, 5.901, -3.117], [6.233, 7.249, -3.117], [4.156, 5.901, -3.117], [-6.233, 7.249, -3.117], [-4.156, 4.554, -1.039], [0.0, 10.455, -1.039], [0.0, 4.554, -1.039], [4.156, 4.554, -1.039], [2.078, 8.852, -1.039], [-2.078, 8.852, -1.039], [-2.078, 2.951, -1.039], [2.078, 2.951, -1.039], [-4.156, 5.901, 1.039], [2.078, 7.249, 1.039], [8.311, 5.901, 1.039], [-2.078, 7.249, 1.039], [0.0, 5.901, 1.039], [6.233, 7.249, 1.039], [4.156, 5.901, 1.039], [-6.233, 7.249, 1.039], [-4.156, 4.554, 3.117], [0.0, 10.455, 3.117], [0.0, 4.554, 3.117], [4.156, 4.554, 3.117], [2.078, 8.852, 3.117], [-2.078, 8.852, 3.117], [-2.078, 2.951, 3.117], [2.078, 2.951, 3.117], [-4.156, 5.901, 5.194], [2.078, 7.249, 5.194], [8.311, 5.901, 5.194], [-2.078, 7.249, 5.194], [0.0, 5.901, 5.194], [6.233, 7.249, 5.194], [4.156, 5.901, 5.194], [-6.233, 7.249, 5.194], [-0.033, 10.359, 7.226], [-4.147, 4.572, 7.268], [-0.031, 4.624, 7.319], [4.155, 4.515, 7.267], [2.015, 3.0, 7.218], [2.114, 8.798, 7.335], [-2.087, 2.959, 7.259], [-2.098, 8.712, 7.317], [0.036, 6.004, 9.406], [-4.08, 6.027, 9.266], [0.743, 11.259, 9.332], [3.77, 5.888, 9.266], [-6.207, 7.33, 9.327], [5.937, 7.253, 9.319], [1.991, 7.527, 9.692], [-2.046, 7.427, 9.68], [-2.017, 10.393, 10.182], [0.493, 4.495, 11.287], [-3.945, 4.943, 11.468], [-5.806, 6.949, 12.067], [-0.372, 1.786, 11.212], [4.339, 7.936, 11.579], [0.731, 10.026, 11.835], [3.629, 4.624, 11.854], [0.93, 6.901, 12.869], [-1.609, 4.472, 13.037], [6.189, 5.893, 12.819], [-5.154, 4.556, 14.07], [1.542, 3.265, 13.828], [-2.762, 7.593, 12.712], [1.633, 8.259, 15.648], [-1.586, 1.968, 14.848], [3.785, 6.02, 14.769], [-1.324, 7.753, 15.213], [-3.935, 2.787, 16.311], [-0.483, 10.456, 14.845], [1.378, 0.777, 15.39], [-2.33, 5.229, 16.039], [-5.93, 4.847, 17.389], [2.804, 7.585, 18.448], [-0.756, 8.093, 17.994], [5.616, 9.375, 18.96], [0.399, 1.996, 17.785], [3.91, 2.097, 16.229], [0.901, 5.43, 16.246], [5.627, 5.907, 17.795], [-0.225, 10.811, 18.796], [-0.328, 5.149, 18.806], [3.952, 5.893, 21.349], [0.979, 6.8, 20.857], [7.153, 6.733, 20.854], [-4.954, 7.174, 20.084], [-2.019, 6.047, 21.442], [4.829, 8.962, 22.267], [1.634, 10.147, 20.972], [0.463, 3.512, 21.152], [2.759, 4.226, 18.767], [6.164, 3.533, 20.808], [3.382, 3.116, 23.189]]}, "structure_relaxed_in_r2scan": {"lattice_angstrom": [[8.311, 5.901, 0.0], [-8.311, 5.901, 0.0], [-3.69, 0.657, 38.588]], "species": ["As", "As", "As", "Tm", "Tm", "Tm", "Tm", "Tm", "Tm", "As", "As", "As", "As", "Tm", "Tm", "Tm", "Tm", "Tm", "Tm", "Tm", "As", "Tm", "In", "In", "Al", "As", "In", "Al", "In", "Tm", "Al", "Al", "Al", "As", "As", "Al", "As", "As", "As", "As", "As", "As", "In", "In", "In", "In", "Al", "As", "Al", "As", "Al", "As", "Al", "As", "As", "As", "As", "As", "In", "In", "In", "In", "Al", "As", "Al", "As", "Al", "As", "Al", "As", "As", "As", "As", "As", "In", "In", "In", "In", "Al", "As", "Al", "As", "Al", "As", "Al", "As", "As", "As", "As", "As", "In", "In", "In", "In", "Al", "Al", "Al", "Al", "As", "As", "As", "As", "Tm", "As", "As", "In", "Tm", "Tm", "In", "In", "Tm", "In", "As", "Tm", "Tm", "Tm", "Al", "Tm", "Tm", "As", "As", "Tm", "As", "Tm", "Tm", "Tm", "Tm", "Tm", "Tm", "Tm", "Tm", "Tm", "As", "As", "Tm", "Tm", "Tm", "Tm", "Tm", "Tm", "Tm", "Tm", "Tm", "Tm", "Tm"], "cartesian_positions_angstrom": [[2.492, 7.391, -15.545], [-3.69, 6.641, -16.37], [0.427, 3.586, -14.815], [-2.998, 2.057, -15.111], [5.016, 4.689, -15.123], [2.755, 2.131, -14.766], [-5.471, 4.414, -15.426], [-1.814, 5.171, -14.865], [-0.309, 11.574, -14.303], [-2.911, 3.602, -12.854], [-0.938, 7.04, -13.134], [-6.417, 6.363, -12.72], [3.649, 3.905, -12.789], [1.593, 5.759, -13.23], [-2.138, 9.188, -11.923], [-0.131, 2.669, -12.339], [5.394, 6.511, -11.989], [2.828, 9.674, -12.001], [-2.092, 5.555, -10.912], [0.272, 11.307, -10.545], [2.838, 7.063, -11.055], [-5.373, 7.754, -10.459], [-1.208, 2.159, -9.712], [0.604, 4.529, -9.875], [6.145, 5.092, -9.157], [-4.722, 5.047, -9.625], [0.318, 7.972, -10.523], [-2.393, 8.312, -9.243], [3.507, 4.67, -9.607], [4.064, 8.311, -8.915], [-0.055, 11.751, -7.382], [0.071, 5.76, -7.411], [4.117, 5.869, -7.166], [-2.108, 7.054, -7.211], [-6.307, 7.4, -7.507], [-4.356, 5.954, -7.237], [6.189, 7.342, -7.231], [2.032, 7.352, -7.344], [-4.156, 4.554, -5.194], [0.0, 10.455, -5.194], [0.0, 4.554, -5.194], [4.156, 4.554, -5.194], [2.078, 8.852, -5.194], [-2.078, 8.852, -5.194], [-2.078, 2.951, -5.194], [2.078, 2.951, -5.194], [-4.156, 5.901, -3.117], [2.078, 7.249, -3.117], [8.311, 5.901, -3.117], [-2.078, 7.249, -3.117], [0.0, 5.901, -3.117], [6.233, 7.249, -3.117], [4.156, 5.901, -3.117], [-6.233, 7.249, -3.117], [-4.156, 4.554, -1.039], [0.0, 10.455, -1.039], [0.0, 4.554, -1.039], [4.156, 4.554, -1.039], [2.078, 8.852, -1.039], [-2.078, 8.852, -1.039], [-2.078, 2.951, -1.039], [2.078, 2.951, -1.039], [-4.156, 5.901, 1.039], [2.078, 7.249, 1.039], [8.311, 5.901, 1.039], [-2.078, 7.249, 1.039], [0.0, 5.901, 1.039], [6.233, 7.249, 1.039], [4.156, 5.901, 1.039], [-6.233, 7.249, 1.039], [-4.156, 4.554, 3.117], [0.0, 10.455, 3.117], [0.0, 4.554, 3.117], [4.156, 4.554, 3.117], [2.078, 8.852, 3.117], [-2.078, 8.852, 3.117], [-2.078, 2.951, 3.117], [2.078, 2.951, 3.117], [-4.156, 5.901, 5.194], [2.078, 7.249, 5.194], [8.311, 5.901, 5.194], [-2.078, 7.249, 5.194], [0.0, 5.901, 5.194], [6.233, 7.249, 5.194], [4.156, 5.901, 5.194], [-6.233, 7.249, 5.194], [0.047, 10.333, 7.183], [-4.149, 4.572, 7.276], [-0.04, 4.6, 7.304], [4.128, 4.5, 7.198], [2.01, 2.964, 7.248], [2.157, 8.751, 7.4], [-2.084, 2.915, 7.326], [-2.105, 8.812, 7.273], [0.005, 5.98, 9.376], [-4.248, 6.052, 9.265], [0.315, 11.746, 9.136], [3.92, 5.509, 9.406], [-6.247, 7.536, 9.474], [6.298, 7.048, 9.357], [2.136, 7.275, 9.65], [-2.06, 7.414, 9.551], [-1.887, 10.187, 10.661], [0.072, 4.896, 11.577], [-4.351, 4.493, 11.141], [-5.978, 7.14, 12.788], [-0.239, 2.017, 11.389], [4.468, 7.649, 11.461], [1.107, 10.493, 11.529], [3.903, 4.05, 12.389], [1.071, 7.378, 12.625], [-2.032, 4.068, 12.985], [6.179, 6.01, 12.901], [-5.027, 4.257, 13.892], [1.134, 3.875, 14.096], [-2.771, 6.967, 12.358], [1.453, 8.182, 15.567], [-1.491, 1.956, 14.902], [3.696, 6.136, 14.882], [-1.218, 7.715, 14.677], [-3.81, 2.834, 16.224], [-0.299, 10.41, 14.3], [1.189, 0.9, 15.25], [-2.363, 5.408, 15.831], [-5.927, 4.916, 17.051], [2.93, 7.771, 18.364], [-1.085, 8.672, 17.311], [6.028, 9.582, 18.604], [0.745, 2.001, 17.732], [3.901, 2.106, 15.488], [0.862, 5.528, 17.183], [5.746, 6.22, 17.609], [-0.182, 11.072, 18.538], [-1.326, 6.351, 18.946], [3.782, 5.681, 21.017], [0.763, 7.29, 20.688], [6.902, 7.009, 20.543], [-4.102, 6.973, 19.175], [-2.078, 5.694, 21.688], [4.179, 8.892, 21.434], [1.66, 10.884, 20.58], [0.864, 3.817, 20.52], [3.524, 4.1, 18.17], [6.441, 3.57, 20.376], [4.167, 2.886, 22.856]]}}], "notes_on_the_results": {"notes": ["in cells 1 and 2 the two interfaces together are rich in the semiconductor's anions, as the search could choose among a face's endings and add atoms; a real contact with fewer to draw on could have another barrier", "at electron barriers under 0.08 eV the Fermi level is inside r²SCAN's own conduction band, whose electrons may hold the barrier up", "in all of its cells the two crystals have mixed, so the interface isn't abrupt: the barrier there is that of the mixed layer found, and not of the contact's own crystal and face, and the interface energy includes the heat of that reaction, as far as this thin cell and short search let it go", "the search could add or remove atoms at the chemical potentials given, as if from a reservoir, and the interface energy includes what that gained; had the two crystals been their only source, with pure elements left over or the alloy's proportions shifted, the same cells would give −2.69 J/m², or less if those elements reacted in turn", "in cell 2 the thin contact has sheared, changed its structure or lost its order, as most atoms in its middle have left its crystal's sites, and the interface energy includes what that gained", "the learned potential has this contact's own cell up to 4% from r²SCAN's, so its choice of cells, and the strain energy that the interface energy rests on, are less sure"]}, "run_times": ["structure search with the learned potential PET-MAD, 2 runs (145 to 151 atoms): 711 to 878 s each on 16 vCPUs (AMD EPYC).", "r²SCAN relaxation in our DFT code, 2 runs (145 to 151 atoms): 501 to 1,398 s each on 16 vCPUs (AMD EPYC, Intel Xeon).", "r²SCAN single point in our DFT code (151 atoms): 470 s on 60 vCPUs (AMD EPYC).", "r²SCAN single point in our DFT code (145 atoms): 224 s on 60 vCPUs (AMD EPYC)."]}